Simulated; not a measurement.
{"formula": "Ca4Rh7Bi6", "space_group": "Im-3m", "property": "Bader charges", "method": {"name": "r²SCAN, with Bader's analysis of the density", "program": "our DFT code", "known_error": "In our tests on over 100 crystals, our DFT code's and VASP's mean charges of an element differed by 0.01 e in the median, and by about 0.3 e at most, in perchlorates, where our DFT code's match a calculation with all the electrons."}, "notes": ["Sites are numbered by element in the order of the structure's list, and are given only where an element's atoms differ by 0.05 e or more.", "A Bader charge is not an oxidation state: in a salt it's usually smaller, and in an alloy it also counts how the atoms share the space.", "Our own script averages the atoms' charges, and gives any maximum of the density on a bond between two like atoms of a non-metal or metalloid to those atoms.", "Electrons between the atoms, as in an electride, count as an atom's unless the density has a maximum there.", "The values leave out spin–orbit coupling."], "structure": {"cell": {"a": 8.947}, "sites": [["Ca", "8c", 0.25, 0.25, 0.25], ["Rh", "2a", 0, 0, 0], ["Rh", "12d", 0.25, 0, 0.5], ["Bi", "12e", 0.3166, 0, 0]], "relaxed_in": "r²SCAN", "starting_structure": "a calculated one from the Alexandria database"}, "values": {"mean_charges_e": {"Ca": 1.38, "Rh": -0.68, "Bi": -0.13}, "charges_of_unlike_sites_e": {"Rh1": -0.57, "Rh2": -0.7}, "mean_basin_volumes_Å3": {"Ca": 13.1, "Rh": 21.4, "Bi": 25.9}}, "ground_state": {"method": "r²SCAN", "program": "our DFT code", "energy_above_hull_meV_per_atom": 0, "magnetic_order": "none"}, "run_times": {"this_property": ["Our DFT code, r²SCAN single point with Bader charges (17 atoms, 7×7×7 k-mesh): 41 s on 4 vCPUs (AMD EPYC)."]}}